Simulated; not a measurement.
{"formula": "AgI", "space_group": "P6_3mc", "property": "the elastic constants, and the bulk, shear and Young's moduli", "method": {"name": "small strains, starting from the crystal as relaxed in r²SCAN+rVV10", "program": "our DFT code", "run_in": "r²SCAN+rVV10", "as_run": ["Our DFT code strained the relaxed crystal, in r²SCAN+rVV10."], "in_general": "The cell is strained slightly along each independent direction, its atoms are relaxed, and the elastic constants are read from the stresses, in the ground state's own method and magnetic order. The moduli are Hill's means for a dense polycrystal at 0 K. They say how a perfect crystal gives at first, and nothing of when it yields or breaks. Our DFT code, VASP or ABINIT gives the forces and stresses, and our own scripts fit the constants to them. Outside our DFT code they also relax the atoms, and they correct VASP's stress for its cutoff."}, "notes": ["Our DFT code strained the relaxed crystal, in r²SCAN+rVV10."], "values": {"bulk_modulus_in_GPa": 32, "shear_modulus_in_GPa": 4, "Young's_modulus_in_GPa": 11}, "structure": {"cell": {"a": 4.605, "c": 7.538}, "sites": [["Ag", "2b", "1/3", "2/3", 0], ["I", "2b", "1/3", "2/3", 0.3742]], "relaxed_in": "r²SCAN+rVV10", "starting_structure": "a measured one from the Crystallography Open Database"}, "notes_on_the_results": {"notes": ["Elastic constants in GPa (atoms relaxed under strains of about 1%, x along a and y in the plane of a and b): C₁₁ = 37.1, C₁₂ = 30.0, C₁₃ = 28.0, C₃₃ = 42.7, C₄₄ = 3.4.", "A polycrystal, by Hill's mean: bulk modulus 32.1 GPa, shear modulus 4.0 GPa, Young's modulus 11.5 GPa, Poisson's ratio 0.44."]}, "run_times": {"this_calculation": ["Our DFT code, r²SCAN+rVV10 relaxation in a fixed cell for the elastic constants, 3 runs (4 atoms, 196 k-points): from 9 s (1 step) to 20 s (3 steps) on 4 vCPUs (AMD EPYC), summing to 49 s.", "Our DFT code, r²SCAN+rVV10 relaxation in a fixed cell for the elastic constants, 2 runs (4 atoms, 196 k-points, 3 steps): 12 to 13 s each on 16 vCPUs (AMD EPYC).", "Together these used 9.9 vCPU-minutes."]}}